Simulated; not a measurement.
{"formula": "YAsSe", "space_group": "Pnma", "property": "core-level shift in X-ray photoemission", "of": {"line": "Se 3d", "reference": "2H-NbSe₂, in space group 194"}, "method": {"name": "r²SCAN without spin–orbit coupling, with a core electron lifted to the Fermi level on one atom in a supercell of 96 atoms, and the valence electrons relaxed (ΔSCF). Our own script subtracts the reference crystal's result", "program": "VASP 6.6.1", "known_error": "In our tests on 43 lines of metals it missed the measured shifts by 0.3 eV on average, and Pd's and Pt's in intermetallics were about 0.6 too high."}, "notes": ["A positive shift is a higher binding energy than the reference's. The initial-state part is from the level's depth in the ground state, and the screening part is positive where the hole is screened less well than in the reference. Satellites, vibrations and surfaces are left out.", "The level's depth is from the crystal's own cell, and the screening part from two runs of the supercell with the same settings, with the hole and without. There the hole's atom is a species of its own, and the others may have softer PAW files.", "The reference was calculated at its measured structure."], "caution": "Some of these results are doubtful; see the notes after them.", "structure": {"cell": {"a": 17.545, "b": 3.896, "c": 3.943}, "sites": [["Y", "4c", 0.1398, 0.25, 0.2339], ["As", "4c", 0.0019, 0.25, 0.711], ["Se", "4c", 0.3126, 0.25, 0.2363]], "relaxed_in": "r²SCAN", "starting_structure": "a calculated one from the Materials Project"}, "values": {"binding_energy_from_the_fermi_level_eV": 53.46, "binding_energy_shift_eV": 0.36, "initial_state_part_eV": -0.4, "screening_part_eV": 0.76, "counted_from": "the Fermi level", "reference_counted_from": "the Fermi level"}, "ground_state": {"method": "r²SCAN", "program": "our DFT code", "energy_above_hull_meV_per_atom": 0, "magnetic_order": "none"}, "notes_on_the_results": {"notes": ["The supercell has few carriers with which to screen the hole, and its Fermi level rises by 0.3 eV, so the energy may be too high by up to that much.", "Its levels on this mesh of k-points leave a gap of 0.4 eV, in whose middle the Fermi level is taken to lie.", "The remaining notes are on the crystal's structure and ground state.", "The ground state's bands, in r²SCAN, touch or overlap only slightly, and that functional can close a real gap."]}, "run_times": {"this_property": ["VASP, r²SCAN ground state with its core levels, 2 runs: 56 s (6 atoms, 784 k-points) and 2.5 min (12 atoms, 324 k-points) on 16 vCPUs.", "VASP, r²SCAN ΔSCF core-level binding energy from a ground state and a core-hole run, 2 runs: 11 min (54 atoms, 3×3×3 k-mesh) and 30 min (96 atoms, 16 k-points) on 16 vCPUs (AMD EPYC).", "Together these used 12 vCPU-hours.", "Its runs, timed or not, include those on its reference."]}}